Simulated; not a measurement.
{"formula": "BaHfS3", "space_group": "Pm-3m", "property": "spin–orbit splittings at the band edges", "method": {"name": "r²SCAN with spin–orbit coupling", "program": "dft", "known_error": "In our tests on 11 semiconductors with no atom heavier than tellurium, r²SCAN's split-off energies were typically 5% under the measured ones (in Carrier and Wei, arXiv:cond-mat/0403409), while its gaps are usually too narrow, and its spin splittings have had only one test against measurement (Sakano et al., arXiv:1205.3005)."}, "notes": ["The bands, and so the gap, were made self-consistent with spin–orbit coupling, with no atom moved.", "The crystal has an inversion, which with time reversal keeps every level twofold, so no band's spins are split."], "caution": "The crystal's structure or ground state is in some doubt; see the notes after the results.", "values": {"r²SCAN_gap_without_the_coupling_eV": 1.0, "r²SCAN_gap_with_the_coupling_eV": 0.91, "valence_top_at": "R", "conduction_bottom_at": "Γ", "valence_split_off_energy_eV": 0.046, "valence_spin_splitting_meV": 0, "valence_spin_splitting_coefficient_α_eV_Å": 0, "conduction_split_off_energy_eV": 0.22, "conduction_spin_splitting_meV": 0, "conduction_spin_splitting_coefficient_α_eV_Å": 0}, "structure": {"cell": {"a": 4.976}, "sites": [["Ba", "1a", 0, 0, 0], ["Hf", "1b", 0.5, 0.5, 0.5], ["S", "3c", 0, 0.5, 0.5]], "relaxed_in": "r²SCAN+rVV10", "starting_structure": "a calculated one from the Alexandria database"}, "ground_state": {"method": "r²SCAN+rVV10", "program": "dft", "energy_above_hull_meV_per_atom": 29, "magnetic_order": "none"}, "notes_on_the_results": {"notes": ["Without the coupling, the valence edge at R is a threefold level. With it, the edge there is fourfold, counting spins, and a twofold level lies 46 meV lower, which is the split-off energy.", "Without the coupling, the conduction edge at Γ is a threefold level. With it, the edge there is fourfold, counting spins, and a twofold level lies 220 meV higher, which is the split-off energy.", "The remaining notes are on the crystal's structure and ground state.", "The crystal lies 29 meV per atom above another structure of this formula, one from the Materials Project in space group Pnma.", "At its size, the gap in r²SCAN+rVV10 is typically 20 to 40% too narrow, by our tests, and can be under half the real one."]}, "run_times": {"this_property": ["r²SCAN single point, 2 runs (5 atoms): 7 s (5×5×5 k-mesh) and 9 s (500 k-points) on 4 vCPUs (Intel Xeon).", "r²SCAN single point with band energies, 2 runs (5 atoms, 5×5×5 k-mesh): 6 s (bands at 11 k-points) and 7 s (bands at 36 k-points) on 4 vCPUs (Intel Xeon).", "r²SCAN+SOC single point with band energies (5 atoms, 5×5×5 k-mesh, with a search for the band edges over many further k-points): 5 s on 16 vCPUs (Intel Xeon).", "Together these used 3.3 vCPU-minutes."]}}